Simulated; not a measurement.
{"formula": "Sb5O7I", "space_group": "P2_1/c", "property": "relaxed structure and ground state", "method": {"name": "LAK", "program": "VASP 6.6.1", "in_general": "The crystal is relaxed with density functional theory in VASP, a plane-wave PAW code, using LAK, a meta-GGA functional, with spin. DFT starts from a learned potential's guess (PET-MAD or PET-OMat) where that lies near the starting structure, and from the starting structure too where the guess goes far. A few collinear magnetic orders are tried wherever a moment survives, and the relaxation keeps the starting symmetry unless such an order lowers it. All this is at 0 K, for perfectly ordered crystals, without zero-point energy, spin–orbit coupling, a Hubbard U or long-range dispersion forces. VASP gives the energies, forces and stresses, and our own optimiser moves the atoms and the cell, with the stress corrected for the finite cutoff.", "caveats": ["Spin–orbit coupling, which is left out, may narrow this gap. In our tests on 207 iodides, pooled over methods from PBE and r²SCAN to hybrids and G₀W₀, it took 0.2 eV off the gap in the median, and up to 0.5."]}, "structure": {"cell": {"a": 6.976, "b": 13.083, "c": 13.944, "beta": 120.45}, "sites": [["Sb", "4e", 0.0443, 0.2388, 0.0929], ["Sb", "4e", 0.3221, 0.2435, 0.4332], ["Sb", "4e", 0.3297, 0.5583, 0.0824], ["Sb", "4e", 0.3325, 0.5554, 0.5783], ["Sb", "4e", 0.3573, 0.7457, 0.267], ["O", "4e", 0.0333, 0.6209, 0.5086], ["O", "4e", 0.0896, 0.6646, 0.0336], ["O", "4e", 0.3358, 0.2499, 0.5853], ["O", "4e", 0.4209, 0.6621, 0.5036], ["O", "4e", 0.4601, 0.6368, 0.7175], ["O", "4e", 0.4771, 0.6248, 0.0082], ["O", "4e", 0.4944, 0.1441, 0.2804], ["I", "4e", 0.028, 0.0052, 0.7466]], "relaxed_in": "LAK", "starting_structure": "a measured one from the Crystallography Open Database", "before_relaxation": {"space_group": "P2_1/c", "cell": {"a": 6.772, "b": 12.726, "c": 13.392, "beta": 120.1}, "sites": [["Sb", "4e", 0.0404, 0.2379, 0.0939], ["Sb", "4e", 0.3243, 0.2419, 0.4316], ["Sb", "4e", 0.3278, 0.5523, 0.0819], ["Sb", "4e", 0.3326, 0.5504, 0.5758], ["Sb", "4e", 0.3494, 0.7447, 0.2619], ["O", "4e", 0.0258, 0.6164, 0.5074], ["O", "4e", 0.0916, 0.6661, 0.0389], ["O", "4e", 0.3351, 0.2486, 0.5853], ["O", "4e", 0.4076, 0.6659, 0.4989], ["O", "4e", 0.4617, 0.6346, 0.7175], ["O", "4e", 0.4736, 0.62, 0.0048], ["O", "4e", 0.4847, 0.141, 0.2787], ["I", "4e", 0.0305, 0.0048, 0.746]]}}, "values": {"volume_Å3_per_atom": 21.1, "density_g_per_cm3": 5.13, "formation_energy_eV_per_atom": -1.34, "band_gap_eV": 3.09, "least_direct_gap_eV": 3.12, "magnetic_order": "none"}, "measured": ["Measured at an unlisted temperature: a = 6.772 Å, b = 12.726 Å, c = 13.392 Å and β = 120.10° (Krämer, Acta Crystallographica B 31, 234, 1975; COD 2106366). The relaxed volume is 9.9% larger. In the measured cell, the relaxed fractional coordinates put every atom within 0.10 Å of its measured place."], "notes_on_the_results": {"notes": ["Relaxed Sb₅O₇I: space group P2_1/c, 52 atoms in the primitive cell, 21.10 Å³ per atom, 5.13 g/cm³", "Neighbours: Sb1, Sb2, Sb3, Sb4 and Sb5 have 3 O at 1.96 to 2.09 Å [SbO₃ trigonal pyramid]. O1, O2, O4, O5, O6 and O7 have 2 Sb at 1.96 to 2.02 Å (121 to 135° apart). O3 has 3 Sb (1 at 2.07 and 2 at 2.09 Å). I has 7 O at 3.76 to 3.98 Å. The shortest Sb–Sb distance is 3.47 Å.", "The strongest bonds, judged by their lengths, form layers and single I atoms, and the shortest contact between those is Sb–O at 3.19 Å. That joins two of one kind of part, and not parts of different kinds.", "Formation energy: −1.340 eV per atom, from rhombohedral Sb (space group R-3m), O₂ molecules and solid I₂ (space group Cmce).", "Magnetism: no moments survive from a start with parallel spins.", "Band gap (LAK): 3.09 eV, indirect, from Γ to the zone-boundary point k = (0.5, 0, −1). The least direct gap is 3.12 eV, at the zone-boundary point k = (0.5, 0, −1). Spin–orbit coupling, which is left out, may narrow this gap. In our tests on 207 iodides, pooled over methods from PBE and r²SCAN to hybrids and G₀W₀, it took 0.2 eV off the gap in the median, and up to 0.5. Here k is in the reciprocal axes of the conventional cell."]}, "run_times": {"this_calculation": ["The learned potential PET-MAD, first guess at the structure, which DFT may not use (52 atoms): 21 s on 4 vCPUs (AMD EPYC).", "VASP, LAK single point (52 atoms, 6 k-points, spin-polarised, light settings): 23 min on 16 vCPUs (AMD EPYC).", "The learned potential PET-OMat, finite-difference Hessian to precondition DFT's relaxation, 2 runs (52 atoms): 14 to 20 s each on 4 vCPUs.", "VASP, LAK relaxation (52 atoms, 6 k-points, 16 steps): 2.9 h on 16 vCPUs (AMD EPYC).", "VASP, LAK relaxation (52 atoms, 24 k-points, 13 steps): 3.0 h on 32 vCPUs (AMD EPYC).", "VASP, LAK single point with band energies (52 atoms, 8 k-points, bands at 97 k-points): 4.1 h on 16 vCPUs (AMD EPYC).", "Together these used 214 vCPU-hours."]}}